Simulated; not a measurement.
{"film": "amorphous In–Ga–Zn oxide (In:Ga:Zn = 1:2:1)", "defect": "an oxygen vacancy", "method": "Plane-wave PAW DFT in VASP 6.6.1, with the potentials In_d, Ga_d_GW, Zn, O and H, at 450 eV, in a periodic amorphous cell of about 72 metal atoms, made self-consistent at the one k-point (¼, ¼, ¼). Each run begins with a rough one in PBEsol, which in a charged cell gives a BRMIX warning, as it starts from neutral atoms. Every run is a single point at a structure that r²SCAN relaxed in our DFT code, in a cell that a learned potential had quenched. A defect's structure is a minimum from a search about one site. It needn't be the lowest there, nor its charge the stable one. The cell has one defect for about 100 O, and a uniform background cancels any charge. Its O are matched to the perfect film's by the least movement, which also names any vacant site, and a distance from the defect is from the nearest of that site and its H. r²SCAN and LAK are meta-GGAs, and HSE06 is a screened hybrid. A shift is a core electron's binding energy, as XPS sees it, less its element's mean in the perfect cell. An initial-state shift has no hole, and is that of the depth of r²SCAN's 1s level, for the metals too. A shift with the hole comes from the cost in total energy of taking an electron from one atom's O 1s, In 3d, Ga 2p or Zn 2p shell and out of the cell, while the valence electrons relax, without spin, and the atoms and the other core electrons are held. That cost less the 1s level's depth is set against its mean over eight O, or two atoms of that metal, drawn at random from the perfect cell, and the difference is added to the initial-state shift. A defect's cell is aligned with the perfect one on the levels of the half of the atoms that lie furthest from the defect. The atoms described are any hydroxyl's O, the nearest metal to any H on metal and, where electrons are trapped, the nearby metal or pair of metals whose spheres gain most s electrons in r²SCAN. Beside an H, those must also match the metals that hold the electrons in our DFT code. If that leaves no O or no metal, the most changed one is added, which is that within 4 Å whose 1s level the defect moves most, up or down. In, Ga and Zn count as bonded to O within 2.65, 2.35 and 2.5 Å, and to H within 2.45, 2.2 and 2.25, and H to O within 1.3.", "film's_making": "The film is modelled by 8 cubic, periodic and stoichiometric cells of 171 atoms, with no surface and no hydrogen of their own. A learned potential cooled each from a melt, at 10 K/ps from 1,900 to 700 K, at no pressure. r²SCAN relaxed the cells to zero pressure, though a cube keeps a shear stress of about 1 GPa, and aged them: it put a vacancy (neutral, and +2) or a proton at each O, or a hydride beside each metal atom, relaxed, undid that and relaxed again, and kept any form that was over 0.04 eV lower with no O–O or metal–metal bond. A wider search can still find lower ones. A sputtered or ALD film isn't made so, and its structure may differ.", "known_errors": "An initial-state shift can have the wrong sign beside a defect: in our first 450 or so defects, r²SCAN's hole added 0.4 to 1.0 eV at a hydroxyl, and took 0.3 to 1.0 eV from a metal with trapped electrons, 0.2 ± 0.1 from a hydride's metal and 0.1 ± 0.2 from an O beside a vacancy. Beside a charged defect that was alone, with no free carriers, the shifts would be roughly 0.2 eV higher for each positive charge and lower for each negative one, which can be 100% of them, and that isn't added. The few drawn atoms leave the zero of the shifts with a hole unsure by about 0.04 eV, or 8% of a shift of 0.5 eV. In five defects' cells, a cutoff of 600 eV or four k-points moved r²SCAN's shifts by at most 0.01 eV, or 2% of their mean size. Between gases, such shifts were within about 5% of those of PySCF with all electrons, though each metal had only two or three gases. No larger cell was tried, and no second code has repeated a film.", "lab_check": "Against hydroxyls' measured O 1s shifts in eight crystalline hydroxides and oxyhydroxides, r²SCAN's were 14% (0.16 eV) off on average, mostly too small, which passes our bar of 25%. LAK's and HSE06's were 12% off. In amorphous InGaZnO₄, ZnGa₂O₄ and ZnAl₂O₄, seven separations of O 1s from a metal's line, less the same in that metal's own oxide, were 92% (0.23 eV) off in r²SCAN, which misses that bar, though the sources themselves scatter by 0.1 to 0.3 eV. The shifts of metal–metal bonds in GaSe and InSe had the right sign and were 33% too small, but are too few for a test. No shift at a vacancy or a hydride was checked.", "series": "XPS shifts: oxygen vacancies in amorphous In–Ga–Zn oxide (In:Ga:Zn = 1:2:1)", "cell": {"name": "cell 4, site 84", "atoms_with_no_defect": "In18 Ga36 Zn18 O99", "side_Å": 12.97, "film's_density_g/cm³": 5.66}, "charge": "0", "metals_about_the_vacant_site_in_the_perfect_film": "Ga3", "atoms_within_4_Å_of_the_defect_or_described_below,_by_their_numbers_in_this_cell,_xyz_in_Å": "the vacant site: 0.00 0.00 0.00; Ga 53: 1.51 -0.10 -0.54; Ga 35: -0.24 -1.57 0.39; Ga 34: -1.34 1.96 0.07; O 86: 1.80 1.82 -0.42; O 100: -0.27 2.13 1.56; O 136: -2.01 -1.55 0.96; O 123: 1.58 -0.54 -2.33; O 147: -0.48 -2.74 -1.21; O 98: 0.75 -2.52 1.62; O 110: -0.62 2.63 -1.54; O 167: -2.93 1.04 -0.10; Ga 43: 1.55 2.55 1.28; O 151: -1.20 0.23 -3.02; O 159: 3.26 -0.60 0.05; Zn 63: -1.41 -1.63 -2.64; Zn 64: -3.27 -0.12 1.47; O 168: 2.54 1.28 2.19; Ga 49: 1.41 3.02 -1.80; O 102: -2.42 0.51 3.10; Zn 65: 1.40 -3.51 -1.27", "atoms": [{"line": "O 1s of atom 100", "is": "the most changed O within 4 Å", "neighbours_(and_how_many_O_each_metal_has)": "Ga at 1.84 Å (4 O), Ga at 1.89 Å (4 O), In at 2.17 Å (5 O)", "from_the_defect_Å": 2.66, "in_the_perfect_film": "Ga at 1.86 Å (4 O), Ga at 1.91 Å (4 O), In at 2.14 Å (5 O)", "moved_from_there_Å": 0.23, "initial-state_shift_in_r²SCAN_eV": 0.6, "of_which_the_change_from_the_perfect_film_eV": 0.37, "shift_with_the_hole_eV": {"r²SCAN": 0.63, "LAK": 0.66, "HSE06": 0.67}}, {"line": "Ga 2p of atom 53", "is": "a metal with a share of the trapped electrons", "neighbours": "O at 1.84, 1.92 and 1.94 Å; nearest metal Ga at 2.47 Å", "from_the_defect_Å": 1.61, "in_the_perfect_film": "O at 1.81, 1.85, 1.85 and 1.89 Å; nearest metal Ga at 3.10 Å", "moved_from_there_Å": 0.32, "s_electrons_gained_in_r²SCAN": 0.09, "initial-state_shift_in_r²SCAN_eV": 0.08, "of_which_the_change_from_the_perfect_film_eV": -0.18, "shift_with_the_hole_eV": {"r²SCAN": -0.35, "LAK": -0.37, "HSE06": -0.39}}, {"line": "Ga 2p of atom 35", "is": "a metal with a share of the trapped electrons", "neighbours": "O at 1.84, 1.86 and 1.99 Å; nearest metal Ga at 2.47 Å", "from_the_defect_Å": 1.64, "in_the_perfect_film": "O at 1.81, 1.81, 1.87 and 1.89 Å; nearest metal Zn at 3.05 Å", "moved_from_there_Å": 0.32, "s_electrons_gained_in_r²SCAN": 0.08, "initial-state_shift_in_r²SCAN_eV": -0.11, "of_which_the_change_from_the_perfect_film_eV": 0.18, "shift_with_the_hole_eV": {"r²SCAN": -0.52, "LAK": -0.56, "HSE06": -0.57}}], "other_atoms_within_4_Å": {"columns": "the atom (and its neighbours), its distance from the defect in Å, its initial-state shift in r²SCAN, and the change in that from the perfect film, in eV", "rows": ["Ga 34 (4 O) 2.38 0.69 0.31", "O 86 (Ga3) 2.59 0.44 -0.19", "O 136 (Ga2Zn) 2.71 -0.16 -0.02", "O 123 (InGaZn) 2.87 -0.43 -0.28", "O 147 (Ga2Zn2) 3.03 0.26 0.01", "O 98 (Ga2) 3.09 -0.77 -0.23", "O 110 (In2Ga2) 3.11 0.40 0.12", "O 167 (Ga2Zn) 3.11 0.49 0.34", "Ga 43 (4 O) 3.25 0.17 0.01", "O 151 (In2Zn) 3.26 -0.71 -0.02", "O 159 (Ga3) 3.32 0.07 -0.34", "Zn 63 (4 O) 3.41 -0.01 0.00", "Zn 64 (4 O) 3.59 -0.24 0.07", "O 168 (Ga3) 3.59 0.42 -0.05", "Ga 49 (5 O) 3.79 0.22 -0.02", "O 102 (InGaZn) 3.96 -0.10 0.02", "Zn 65 (4 O) 3.99 0.08 0.03"]}, "initial-state_shifts_in_r²SCAN_of_the_cell's_98_O": {"mean_change_from_the_perfect_film_of_the_12_within_4_Å_eV": -0.02, "greatest_eV": {"here": 0.64, "at_the_same_sites_in_the_perfect_film": 0.71}, "number_over_+0.8_eV": {"here": 0, "at_the_same_sites_in_the_perfect_film": 0}}, "mean_seconds_for_one_hole_on_16_vCPUs,_with_the_last_two_starting_from_r²SCAN's_orbitals": {"the start in PBEsol": 326, "r²SCAN": 481, "LAK": 529, "HSE06": 2943}, "run_times": ["r²SCAN ground state, with core levels and field gradients, in VASP, 2 runs (170 to 171 atoms): 414 to 1,137 s each on 16 vCPUs (AMD EPYC, Intel Xeon).", "single points with a core hole in r²SCAN, then LAK, then HSE06, in VASP, 3 runs (170 atoms): 3,216 to 5,233 s each on 16 vCPUs (AMD EPYC).", "LAK ground state, with core levels and field gradients, in VASP (170 atoms): 635 s on 16 vCPUs (Intel Xeon).", "HSE06 ground state, with core levels and field gradients, in VASP (170 atoms): 1,942 s on 16 vCPUs (AMD EPYC)."]}